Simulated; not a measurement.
{"formula": "MnAg2Au", "space_group": "I4/mmm", "property": "magnetic moments under pressure", "method": {"name": "r²SCAN, from cells of slightly less and more volume with the shape and atoms relaxed, at 0 K", "program": "dft", "known_error": "In our tests of r²SCAN on three strongly magnetic metals, the net moment's fall with pressure was within 12% of the measured one in two of them, but three times too small in YFe₂, and in 29 crystals whose d ln m/d ln V was 1 or more, another meta-GGA found no magnetic order in half, and typically differed by a factor of two in the rest."}, "notes": ["The values leave out spin–orbit coupling.", "The remaining notes are on the crystal's structure and ground state.", "A non-collinear magnetic order, of which none was calculated, may be lower.", "r²SCAN can give a metal moments that are too large, or that the real one lacks, and can choose the wrong order."], "caution": "The crystal's structure or ground state is in some doubt; see the notes after the results.", "structure": {"cell": {"a": 3.995, "c": 8.466}, "sites": [["Mn", "2a", 0, 0, 0], ["Ag", "4d", 0, 0.5, 0.25], ["Au", "2b", 0, 0, 0.5]], "relaxed_in": "r²SCAN", "starting_structure": "a calculated one from the Alexandria database"}, "values": {"log_moment_slope_with_log_volume": 0.24, "hydrostatic_bulk_modulus_GPa": 113}, "ground_state": {"method": "r²SCAN", "program": "dft", "energy_above_hull_meV_per_atom": 71, "magnetic_order": "antiferromagnetic"}, "notes_on_the_results": {"notes": ["With 2% less and more volume (steps of 0.02 in ln V), and the shape and atoms relaxed, in the same magnetic order, the pressure changes by +2.38 and −2.14 GPa, which is a bulk modulus of 113 GPa. Each 1% of volume changes a by 0.30% and c by 0.41%.", "The integral of the spin density's size, which is 1.20 μB per atom, changes by −0.49% when squeezed and by +0.48% when stretched, so d ln m/d ln V is 0.24.", "The remaining notes are on the crystal's structure and ground state.", "In its magnetic order, a distortion strains the crystal by up to 0.2%, which is averaged out in the structure that is given."]}, "run_times": {"this_property": ["r²SCAN relaxation in a fixed cell, 9 runs (16 atoms, 400 k-points, spin-polarised): from 67 s (1 step) to 2.4 min (2 steps) on 16 vCPUs (Intel Xeon), summing to 15 min."]}}